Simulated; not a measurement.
{"formula": "SnW3(PO4)6", "space_group": "P1", "property": "magnetic ground state among collinear orders", "method": {"name": "r²SCAN+U (U = 3 eV on W)", "program": "dft", "known_error": "On oxides and halides with a U in our tests, it told rightly whether a magnet has a net moment or is an antiferromagnet in 158 of 184, missed measured ordered moments by 0.3 μB on average, and gave an order to 10 of 11 that really have none. Its competing phases and elements may have used one too. Put on one zero, their energies agreed within 0.13 meV per atom in nine of ten, but about one magnetic run in fifty ended in another state."}, "notes": ["The moments are spins alone, and a site's is that within a sphere whose radius is about 0.4 of its atom's shortest bond. That holds only a third to three quarters of a 4d or 5d ion's spin.", "A label such as W3 counts that element's sites, in the structure's order.", "The values with spin–orbit coupling rest on a further run, with no atom moved and the spins started along c. All the others leave it out.", "The gap in r²SCAN+U may be too narrow, but a U on Mo or W can also open a gap in a crystal that is really a metal.", "The magnetic orders were compared without spin–orbit coupling, which is strong on W, and can change which is lowest.", "With a U, an order of the d orbitals can distort a crystal far more than it really does."], "caution": "Some of these results are doubtful; see the notes after them.", "structure": {"cell": {"a": 8.566, "b": 8.582, "c": 8.921, "alpha": 118.7, "beta": 90.19, "gamma": 119.73}, "sites": [["Sn", "1a", 0, 0, 0], ["W", "1a", 0.2922, 0.5876, 0.8714], ["W", "1a", 0.5013, 0.9992, 0.5053], ["W", "1a", 0.7828, 0.5795, 0.3591], ["P", "1a", 0.1051, 0.7911, 0.1826], ["P", "1a", 0.1808, 0.7939, 0.686], ["P", "1a", 0.3916, 0.5062, 0.1889], ["P", "1a", 0.6162, 0.508, 0.6873], ["P", "1a", 0.6749, 0.0721, 0.1796], ["P", "1a", 0.8945, 0.0743, 0.6809], ["O", "1a", 0.0192, 0.6751, 0.5205], ["O", "1a", 0.0891, 0.274, 0.7309], ["O", "1a", 0.1206, 0.968, 0.1692], ["O", "1a", 0.1419, 0.6496, 0.0135], ["O", "1a", 0.1767, 0.9601, 0.8554], ["O", "1a", 0.1854, 0.6267, 0.7033], ["O", "1a", 0.1948, 0.3221, 0.153], ["O", "1a", 0.2626, 0.8986, 0.3502], ["O", "1a", 0.3688, 0.9243, 0.6551], ["O", "1a", 0.3964, 0.5583, 0.0464], ["O", "1a", 0.4482, 0.7078, 0.3734], ["O", "1a", 0.4565, 0.5422, 0.7436], ["O", "1a", 0.4941, 0.9029, 0.016], ["O", "1a", 0.542, 0.4613, 0.1926], ["O", "1a", 0.5501, 0.2879, 0.6485], ["O", "1a", 0.6265, 0.0624, 0.3448], ["O", "1a", 0.6277, 0.5121, 0.5212], ["O", "1a", 0.739, 0.2902, 0.2188], ["O", "1a", 0.7453, 0.1202, 0.6626], ["O", "1a", 0.7992, 0.6759, 0.845], ["O", "1a", 0.8282, 0.0309, 0.1515], ["O", "1a", 0.8614, 0.8857, 0.4995], ["O", "1a", 0.8774, 0.029, 0.8277], ["O", "1a", 0.9148, 0.6399, 0.183]], "relaxed_in": "r²SCAN+U (U = 3 eV on W)", "starting_structure": "a calculated one from the Materials Project"}, "values": {"magnetic_order": "ferromagnetic", "kind_of_order_is_decided_in_this_method": true, "net_moment_μB_per_formula_unit": 4.0, "magnetisation_T": 0.098, "site_moments_μB": {"W3": 0.94, "W2": 0.45, "W1": 0.45}, "with_spin_orbit": {"sizes_of_spin_moments_μB": {"W": {"from": 0.43, "to": 0.91}}, "net_spin_moment_μB_per_formula_unit": 3.86}, "without_it_on_the_same_k_points": {"sizes_of_spin_moments_μB": {"W": {"from": 0.45, "to": 0.94}}, "net_spin_moment_μB_per_formula_unit": 4.0}, "list_of_orders": [{"order": "parallel spins", "energy_meV_per_magnetic_atom": 0}, {"order": "spins opposed in none of the W1–W2 pairs at 4.70 Å, none of the W2–W3 pairs at 4.96 Å, none at 5.10 Å, none at 5.16 Å and all of the W1–W2 pairs at 5.59 Å", "energy_meV_per_magnetic_atom": 1.1}, {"order": "spins opposed in none of the W1–W2 pairs at 4.70 Å, all of the W2–W3 pairs at 4.96 Å, none at 5.10 Å, none at 5.16 Å and none of the W1–W2 pairs at 5.59 Å", "energy_meV_per_magnetic_atom": 1.5}, {"order": "spins opposed in all of the W1–W2 pairs at 4.70 Å, none of the W2–W3 pairs at 4.96 Å, none at 5.10 Å, none at 5.16 Å and none of the W1–W2 pairs at 5.59 Å", "energy_meV_per_magnetic_atom": 2.7}]}, "ground_state": {"method": "r²SCAN+U", "program": "dft", "energy_above_hull_meV_per_atom": 5}, "notes_on_the_results": {"notes": ["By their coarse meshes of k-points, the list's energies can be several meV off.", "The crystal's relaxation began in space group R3 with 34 atoms in the primitive cell, and didn't keep that symmetry.", "This is the lowest state found from 33 collinear starts. The list's distances and energies, per W, are from rougher runs with fewer k-points, on the structure relaxed from parallel spins. With the full k-points, and relaxed only where that promised a gain, the best other state lies 1.1 meV per W higher. The list leaves out further states, from +1.7 up.", "The electrons with a U may settle in several states, and this is the lowest that a search found in this cell. The orbitals with a U have less symmetry than the starting structure, and the atoms were free to follow. A run that starts from free atoms' orbitals, with high parallel spins, ends instead in a metal. Before DFT's relaxation, which may have begun from a structure that a learned potential had relaxed, that lies 13 meV per atom above the lowest state that a search of the orbitals finds."]}}